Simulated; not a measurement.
{"formula": "Mn2TiSb", "space_group": "Fm-3m", "property": "optical response and colour of a metal", "method": {"name": "r²SCAN", "program": "dft", "known_error": "In our tests on 21 metals, its reflectance near 633 nm missed the measured one by 4 percentage points in the median, but by 19 to 28 in copper, TiN and AuAl₂, and in an earlier test by 38 in VN."}, "notes": ["The spectrum is that of independent particles, without local fields or spin–orbit coupling. The free electrons' damping isn't calculated, but taken as 0.1 eV. The transitions between bands are smeared by 0.1 eV, and their lifetimes, which would smooth peaks and dips, are left out.", "A reflectance is a flat surface's at normal incidence, and the colour is that of its mirror reflection in daylight. They and ε are means over polarisations. The film is free-standing and has that mean ε, and the sunlight is AM1.5G. The sphere is far smaller than the wavelength, and a value for a range is a mean over photon energy.", "These are the figures of the magnetic order that is given, and can change much with that order. The plasma energy and colour can be far off if the moments are false.", "The lowest plasmon is taken as the first energy at which ε₁ rises through zero with an ε₂ under 2, or under 5 if that zero is sharp. The strongest peak of energy loss can lie far higher. Over 8 eV ε₁ often grazes zero, so the plasmon can be many eV wide, and another zero could have counted. Its energy hasn't been tested against measurement.", "The remaining notes are on the crystal's structure and ground state.", "r²SCAN can give a metal moments that are too large, or that the real one lacks, and can choose the wrong order.", "r²SCAN's large moments on Mn made several metals' volumes over 5% too large in our tests."], "values": {"unscreened_plasma_energy_of_free_electrons_eV": 2.86, "lowest_plasmon_eV": 17.93, "interband_onset_eV": null, "reflectance_percent": {"450 nm": 51, "550 nm": 55, "633 nm": 56, "650 nm": 55}, "permittivity_at_633_nm": {"ε1": 5.8, "ε2": 27}, "interband_ε2": {"0.5 eV": 28, "0.75 eV": 26, "1 eV": 31, "1.25 eV": 27, "1.5 eV": 24, "2 eV": 27, "3 eV": 12, "5 eV": 12}, "colour_CIELAB": {"L*": 79, "a*": -1, "b*": 4, "C*": 4}, "sunlight_absorbed_by_an_opaque_piece_percent": 47, "daylight_through_a_10_nm_film_percent": 20, "absorption_of_a_small_sphere_in_water_um2_per_um3": {"400 to 700 nm": 14, "700 to 1350 nm": 4.1}, "mean_interband_ε2_from_800_to_2500_nm": 27}, "structure": {"cell": {"a": 6.359}, "sites": [["Mn", "8c", 0.25, 0.25, 0.25], ["Ti", "4a", 0, 0, 0], ["Sb", "4b", 0.5, 0.5, 0.5]], "relaxed_in": "r²SCAN", "starting_structure": "a calculated one from the Alexandria database"}, "ground_state": {"method": "r²SCAN", "program": "dft", "energy_above_hull_meV_per_atom": 77, "magnetic_order": "ferrimagnetic"}, "notes_on_the_results": {"notes": ["The mean ε₁ first rises through zero at 0.40 eV, but with an ε₂ of 35 that is too damped to count as a plasmon. The lowest zero that is sharp, or has little loss, is the plasmon at 17.93 eV.", "Up to 8 eV, the mean ε₂ of the transitions between bands has local peaks of 32 at 1.0 eV, 27 at 1.9 eV and 12 at 4.9 eV. It is already over 1 at 0.3 eV, the lowest energy that is looked at, so no onset is given. A clear window, in which it stays under 1 just above the plasmon, is looked for only where the plasmon lies under 5 eV.", "Between 0.5 and 5 eV, a small sphere of it in water absorbs with its most prominent peak at 4.08 eV, where its cross-section for each volume is 40 μm² per μm³ and ε is 0.90 + 8.9i. The sphere's plasmon needs ε₁ near −3.5 and a small ε₂."]}, "run_times": {"this_property": ["r²SCAN single point with independent-particle optics (4 atoms, 15×15×15 k-mesh, 67 bands, k·p interpolation between the k-points, spin-polarised): 1.9 min on 4 vCPUs (Intel Xeon)."]}}